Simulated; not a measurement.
{"formula": "Sc4CBi2N", "space_group": "P-3m1", "property": "plasma frequency and Fermi velocity", "method": {"name": "r²SCAN", "program": "The DFT code and BoltzTraP2 26.3.1", "known_error": "In our tests on 28 metals, its plasma frequencies missed the measured ones by 13% in the median and were mostly too high, most of all in the magnets Fe and FeSn, at 1.7 and 2.6 times the measured."}, "notes": ["BoltzTraP2 interpolated the bands from 423 irreducible k-points. The sums over the Fermi surface are at 300 K, without spin–orbit coupling. The plasma frequency is Drude's, unscreened. All electrons are taken to have one mean free path λ, which isn't calculated. Correlations that make electrons heavier are left out."], "structure": {"cell": {"a": 3.415, "c": 14.471}, "sites": [["Sc", "2d", "1/3", "2/3", 0.0815], ["Sc", "2d", "1/3", "2/3", 0.4219], ["C", "1a", 0, 0, 0], ["Bi", "2d", "1/3", "2/3", 0.7467], ["N", "1b", 0, 0, 0.5]], "relaxed_in": "r²SCAN", "starting_structure": "a calculated one from the Open Quantum Materials Database"}, "values": {"plasma_frequency_eV": 4.66, "rms_fermi_velocity_1e5_m_per_s": 5.75, "resistivity_times_mean_free_path_1e-16_ohm_m2": 14.9, "lowest_plasma_frequency_eV": 1.42, "highest_plasma_frequency_eV": 5.62, "resistivity_times_mean_free_path_along_best_axis_1e-16_ohm_m2": 10.4, "resistivity_times_mean_free_path_along_worst_axis_1e-16_ohm_m2": 121}, "ground_state": {"method": "r²SCAN", "program": "dft", "energy_above_hull_meV_per_atom": 117, "magnetic_order": "none"}, "notes_on_the_results": {"notes": ["The plasma frequency is 5.62 eV in the ab plane and 1.42 along c, with a root mean square of 4.66. On their own k-mesh, these sums have 0.46 states per eV and atom at the Fermi level.", "The resistivity times λ is 10.4 × 10⁻¹⁶ Ω m² in the ab plane and 121 along c, with a harmonic mean of 14.9."]}, "run_times": {"this_property": ["r²SCAN single point with band energies (8 atoms, 432 k-points, bands at 88 k-points): 14 s on 4 vCPUs (AMD EPYC).", "r²SCAN single point with band energies, 4 runs (8 atoms, 432 k-points): from 6 s (bands at 320 k-points) to 11 s (bands at 423 k-points) on 16 vCPUs (AMD EPYC), summing to 32 s.", "BoltzTraP2, band interpolation and Boltzmann transport, 3 runs (8 atoms, 6 bands): from 9 s (88 irreducible k-points) to 12 s (423 irreducible k-points) on 4 vCPUs (AMD EPYC), summing to 30 s.", "Together these used 11 vCPU-minutes."]}}